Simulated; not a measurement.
{"formula": "SrTe2F10", "space_group": "C2/c", "property": "point defect", "of": {"defect": "interstitial Sr"}, "method": {"name": "r²SCAN+rVV10 supercell at one k-point, searched from several starting structures in PBEsol, corrected for its size, and set against HSE06's band edges", "program": "VASP 6.6.1, with our DFT code for the band edges and the permittivity, and pydefect 0.10.1 for the correction"}, "notes": ["Charges from +2 to −2 were calculated, in a supercell of 78 atoms whose images lie 9.8 Å apart. There, at one mean-value k-point, away from Γ, VASP relaxed eleven defect structures with PBEsol, and then, with r²SCAN+rVV10, the best at each charge that the defect held. A relaxation stops, often at its first step in the second functional, once it is predicted to gain under 4 meV more in the first or 8 meV in the second, and that gain is counted. One that runs out of steps may have up to 50 meV left. The size correction (after Kumagai and Oba) uses a static permittivity of 7.6 to 13.2 by axis.", "Only its likeliest places were calculated, so a lower one may have been missed. Only the nearest neighbours are listed, so longer bonds may be left out.", "The remaining notes are on the crystal's structure and ground state.", "The gap of a halide in r²SCAN+rVV10 is typically 25 to 35% too narrow, by our tests."], "caution": "Some of these results are doubtful; see the notes after them.", "values": {"stable_charges": null, "transition_levels": null, "formation_energy_with_fermi_level_at_valence_band_top_eV": null, "formation_energy_with_fermi_level_in_mid_gap_eV": null}, "structure": {"cell": {"a": 16.938, "b": 4.642, "c": 9.758, "beta": 110.91}, "sites": [["Sr", "4e", 0, 0.0509, 0.25], ["Te", "8f", 0.1578, 0.4648, 0.5598], ["F", "8f", 0.0587, 0.251, 0.5502], ["F", "8f", 0.0692, 0.4181, 0.8636], ["F", "8f", 0.1055, 0.2657, 0.1567], ["F", "8f", 0.1653, 0.1006, 0.4532], ["F", "8f", 0.2019, 0.2629, 0.7459]], "relaxed_in": "r²SCAN+rVV10", "starting_structure": "a calculated one from the Open Quantum Materials Database"}, "ground_state": {"method": "r²SCAN+rVV10", "program": "our DFT code", "energy_above_hull_meV_per_atom": 0, "magnetic_order": "none"}, "notes_on_the_results": {"notes": ["The band edges are HSE06's, by our DFT code, 6.6 eV apart. Aligned by the mean electrostatic potential, HSE06's valence-band top lies 0.64 eV below r²SCAN+rVV10's, and its conduction-band bottom 0.41 eV above r²SCAN+rVV10's, whose gap is 5.51 eV with the supercell's settings. These values leave out spin–orbit coupling, which narrows the ground state's gap by 0.10 eV. Unless it is said below, a deep level stays put while those edges move, so its depth changes by that edge's shift.", "The defect's levels aren't settled, since at a charge of +2 and −2 the whole cell rearranged. Started from the same rearrangement, the perfect supercell gains nothing that matters in PBEsol, so the rearrangement is the defect's own, and reaches too far for this cell.", "The study goes on without counting those runs of the defect, so none of the numbers below is settled. That leaves no calculated state at a charge of −2, though one there may be stable. It may lie far lower, so any formation energy below may be far too high, and any charge beyond those that were calculated is a guess. As the Fermi level rises through the gap, the defect's charge goes from +2 to 0, then −1. (+2/0) lies 3.20 eV above the valence-band top and 3.36 eV below the conduction-band bottom. It takes more than one electron at once (negative U), and there the charge +1 lies 0.13 eV higher. (0/−1) lies 4.39 eV above the valence-band top and 2.17 eV below the conduction-band bottom.", "At a charge of +2, it has 8 F at 2.33 to 2.74 Å, and 2 F atoms have moved 1.4 to 1.5 Å away from it. At a charge of 0, it has 8 F at 2.30 to 2.71 Å, and one Te atom has moved 1.4 Å away from it. At a charge of −1, with one unpaired electron and 63% of the atoms' spin on one Te, it has 7 F at 2.31 to 2.64 Å, and one Te atom has moved 1.6 Å away from it.", "Formation energy, not settled: 4.23 eV with the Fermi level in mid-gap (−2.16 eV at the valence-band top and 2.06 eV at the conduction-band bottom), under the conditions of growth that favour the defect most, with a chemical potential, counted from the element at 0 K, of −7.05 eV for Sr, in equilibrium with elemental Te and solid SrF₂ from the Materials Project. Under the conditions that favour it least, it costs 2.07 eV more. Where the energy is below zero, the defect would form until it had moved the Fermi level.", "At a charge of +1 the defect can capture a hole from the valence-band top, which frees 3.32 eV. Its luminescence isn't settled, since its levels aren't, so these numbers are only for information. The atoms then rearrange, by 32.2 amu^½ Å in mass-weighted distance, and give 2.72 eV to phonons, so the emission peaks at 0.60 eV. Of that relaxation, 0.34 eV is the correction for the cell's size, mostly for the ions' polarisation beyond it. The motion and its forces are only those within the cell. An atom moves by 1.5 Å or more, so that distance is too long if a like site lies nearer. By the forces that set off that motion, the phonons' mean energy is 26 meV, and so the Huang–Rhys factor is 106. That makes the band 0.62 eV wide at half its height in the cold, and 0.92 eV at 300 K. The two states' parabolas cross 0.03 eV up, which is the classical barrier to capture without light. Any error in HSE06's gap passes into these energies. This capture is at the level (+2/+1), 3.32 eV above the valence-band top and 3.23 eV below the conduction-band bottom. That isn't among the levels above, since the state at a charge of +1 misses being stable by 0.13 eV where it comes nearest. In that state, with one unpaired electron and 65% of the atoms' spin on one Te, it has 8 F at 2.31 to 2.72 Å, and one Te atom has moved 1.4 Å away from it.", "At a charge of +2, 0 and −2 at least one starting structure didn't settle, or rearranged the whole cell, and is left out. At a charge of −1 the defect has more electrons than its kind usually holds. The extra electrons may be trapped on the host's atoms beside it, and no run shows whether they would be lower if trapped far away.", "These further numbers aren't settled. States at a charge of +2 and −2 aren't counted, since the whole cell rearranged. If they are counted, then by r²SCAN+rVV10's own states, at +2, +1, 0, −1 and −2, (+2/0) lies 3.28 eV below the conduction-band bottom, and (−1/−2) lies 2.07 eV below the conduction-band bottom."], "on_the_method": {"known_error": "This sort of defect wasn't checked systematically, but donors' levels deeper than 0.1 eV were 0.4 eV from measured ones on average, and anion vacancies' 0.6 eV; formation energies were 0.5 eV off for Schottky and Frenkel pairs, nearly all in halides, and a like calculation of neutral oxygen vacancies was 0.8 eV off."}}, "run_times": {"this_property": ["Our DFT code, r²SCAN single point (26 atoms, 36 k-points): 19 s on 4 vCPUs (AMD EPYC).", "Our DFT code, r²SCAN single point (26 atoms, 108 k-points): 11 s on 16 vCPUs (AMD EPYC).", "Our DFT code, r²SCAN single point with band energies, 3 runs (26 atoms, 36 k-points): from 8 s (bands at 15 k-points) to 17 s (bands at 33 k-points) on 16 vCPUs (AMD EPYC), summing to 38 s.", "Our DFT code, HSE06 single point with band energies (26 atoms, 16 k-points, bands at 4 k-points): 89 s on 16 vCPUs (AMD EPYC).", "Our DFT code, r²SCAN single point with band energies (26 atoms, 60 k-points, bands at 4 k-points): 8 s on 16 vCPUs (AMD EPYC).", "Our DFT code, r²SCAN DFPT Γ-point phonons, permittivity and Born charges with their ground state (26 atoms, 36 k-points, further k-points of its own for the field's response): 61 s on 16 vCPUs (AMD EPYC).", "pydefect, finite-size charge corrections, 16 runs: 2 to 3 s each on 4 vCPUs, summing to 45 s.", "Its runs, timed or not, include those on the perfect crystal, and any on an element, but not those behind its hull of competing phases."]}}